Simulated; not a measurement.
{"formula": "TlNdS2", "space_group": "R-3m", "property": "Seebeck coefficient against doping and temperature", "of": {"carriers": "holes"}, "method": {"name": "Boltzmann equation at a constant relaxation time, on HSE06's bands without spin–orbit coupling, as our own script fitted them to its levels and r²SCAN's", "program": "Our DFT code and BoltzTraP2 26.3.1", "known_error": "In our only tests with gaps over 1 eV in r²SCAN, on three oxides and TiCoSb, whose gaps reach 2.2 eV, it fell short of all 14 measured coefficients, typically by a third. Those tests were with spin–orbit coupling."}, "notes": ["BoltzTraP2 interpolated the bands from 433 k-points that symmetry leaves distinct, and misses further points near the edges by about 1 meV.", "Each mass is that of one parabolic band with as many holes and the same conductivity or Seebeck coefficient.", "The values without an axis are for grains of all orientations side by side.", "While one sign of carrier conducts, the coefficient depends on how the relaxation time changes with energy, and not on its length. The second set of values has scattering in proportion to the density of states, which in doped crystals missed measurements by more, nearly always falling short, and sometimes had the wrong sign.", "Doping only moves the Fermi level in the static crystal's bands, which is crude at 10²¹ per cm³. Phonon drag and polarons are left out, and whether the crystal can be so doped or so heated isn't calculated.", "The remaining notes are on the crystal's structure and ground state.", "Nd is calculated as trivalent, with its 4f electrons held in the core, so their moment and levels are left out. Its PAW file is pslibrary's, regenerated with an added f projector that was set by agreement with VASP.", "The gap in r²SCAN+rVV10 is typically 20 to 30% too narrow, by our tests.", "The ground state's values with spin–orbit coupling are our DFT code's without it, plus the changes that VASP finds in r²SCAN, since our DFT code can't add it with our PAW files that hold 4f electrons in the core."], "caution": "Some of these results are doubtful; see the notes after them.", "structure": {"cell": {"a": 4.145, "c": 22.288}, "sites": [["Tl", "3a", 0, 0, 0], ["Nd", "3b", 0, 0, 0.5], ["S", "6c", 0, 0, 0.2358]], "relaxed_in": "r²SCAN+rVV10", "starting_structure": "a calculated one from the Materials Project"}, "values": {"net_doping_per_cm3": [1e+18, 1e+19, 1e+20, 1e+21], "seebeck_coefficient_microvolt_per_K": {"300 K": [355, 170, 51, null], "600 K": [448, 255, 98, null], "900 K": [506, 311, 140, null]}, "seebeck_coefficient_with_scattering_by_density_of_states_microvolt_per_K": {"300 K": [303, 127, 24, null], "600 K": [392, 201, 53, null], "900 K": [444, 250, 82, null]}, "seebeck_coefficient_by_axis_microvolt_per_K": {"a": {"300 K": [356, 172, 52, null], "600 K": [451, 258, 102, null], "900 K": [511, 316, 146, null]}, "c": {"300 K": [354, 170, 49, null], "600 K": [446, 253, 95, null], "900 K": [502, 306, 134, null]}}, "conductivity_over_relaxation_time_1e18_per_ohm_m_s": {"300 K": [0.085, 0.83, 7.2, null], "600 K": [0.079, 0.78, 7.0, null], "900 K": [0.074, 0.73, 6.6, null]}, "conductivity_over_relaxation_time_by_axis_1e18_per_ohm_m_s": {"a": {"300 K": [0.061, 0.6, 5.3, null], "600 K": [0.058, 0.57, 5.2, null], "900 K": [0.054, 0.54, 5.0, null]}, "c": {"300 K": [0.13, 1.3, 11, null], "600 K": [0.12, 1.2, 10, null], "900 K": [0.11, 1.1, 9.9, null]}}, "fermi_level_below_the_valence_band_top_eV": {"300 K": [-0.04, 0.03, 0.21, null], "600 K": [-0.14, -0.01, 0.19, null], "900 K": [-0.26, -0.08, 0.17, null]}, "conductivity_mass_in_electron_masses": {"300 K": [0.33, 0.34, 0.39, null], "600 K": [0.36, 0.36, 0.41, null], "900 K": [0.38, 0.39, 0.42, null]}, "seebeck_mass_in_electron_masses": {"300 K": [0.34, 0.34, 0.37, null], "600 K": [0.35, 0.35, 0.38, null], "900 K": [0.37, 0.37, 0.4, null]}, "highest_power_factor_over_relaxation_time_1e10_W_per_m_K2_s": {"300 K": 2.5, "600 K": 6.9, "900 K": 15}, "doping_at_that_power_factor_per_cm3": {"300 K": 2e+19, "600 K": 6e+19, "900 K": 5e+20}, "seebeck_coefficient_at_that_power_factor_microvolt_per_K": {"300 K": 136, "600 K": 130, "900 K": 74}, "with_a_coefficient_of_at_least_100_microvolt_per_K": {"highest_power_factor_over_relaxation_time_1e10_W_per_m_K2_s": {"900 K": 13}, "doping_at_that_power_factor_per_cm3": {"900 K": 2e+20}, "seebeck_coefficient_at_that_power_factor_microvolt_per_K": {"900 K": 100}}, "gap_of_these_bands_eV": 2.16}, "ground_state": {"method": "r²SCAN+rVV10", "program": "our DFT code", "energy_above_hull_meV_per_atom": 0, "magnetic_order_without_4f_moments": "none"}, "notes_on_the_results": {"notes": ["The bands are r²SCAN's, corrected by a fit to HSE06's own levels at 56 k-points. Near the edges the fit misses a point that is left out of it by about 1 meV, on average.", "The bands have a gap of 2.16 eV, against a gap of 1.78 eV in r²SCAN. The 4f electrons of Nd are held in the core. That leaves out their moments, which would scatter the carriers, and their levels, which may lie in the gap and trap them.", "Within 0.3 eV of their top, the valence bands have maxima at the zone-boundary point k = (0, 0, 1.5) (one valley). Here k is in the reciprocal axes of the conventional cell. Valleys with a barrier of under 15 meV between them count as one.", "These bands leave out spin–orbit coupling, which our DFT code can't give with the PAW files that we made to hold 4f in the core. It would change the coefficient wherever it splits or moves a band's edge. In VASP's r²SCAN, the bands have a gap of 1.79 eV with it, and a gap of 1.80 eV without.", "A null Seebeck coefficient at one doping is where the Fermi level would lie over 0.5 eV beyond the gap, which wasn't calculated.", "The highest power factor is sought among the dopings of 10¹⁷ to 10²¹ per cm³ that give the coefficient the carriers' own sign, and leave the Fermi level within 0.5 eV of the gap. At 900 K it is still rising at one of those limits. At 900 K its coefficient is under 100 μV/K in size, so the carriers' own conduction of heat would leave a poor thermoelectric."]}, "run_times": {"this_property": ["Our DFT code, r²SCAN single point, 2 runs (4 atoms): 5 s (100 k-points) and 6 s (392 k-points) on 4 vCPUs (AMD EPYC).", "Our DFT code, r²SCAN single point with band energies, 8 runs (4 atoms, 100 k-points): from 4 s (bands at 8 k-points) to 13 s (bands at 239 k-points) on 4 vCPUs (AMD EPYC), summing to 58 s.", "Gaussian-process model of a hybrid's correction to the bands, 3 runs: 1 to 2 s each on 4 vCPUs (AMD EPYC), summing to 5 s.", "Our DFT code, HSE06 single point with band energies, 2 runs (4 atoms, 49 k-points, light settings): 64 s (bands at 20 k-points) and 88 s (bands at 28 k-points) on 16 vCPUs (AMD EPYC).", "BoltzTraP2, band interpolation and Boltzmann transport (4 atoms, 4 bands, 433 irreducible k-points): 6 s on 4 vCPUs (AMD EPYC).", "BoltzTraP2, band interpolation and search for valleys (4 atoms, 4 bands, 433 irreducible k-points): 4 s on 4 vCPUs (AMD EPYC).", "Together these used 46 vCPU-minutes."]}}